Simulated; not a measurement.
{"formula": "Ag2SnSe2S", "space_group": "Cmc2_1", "property": "piezoelectric response", "method": {"name": "r²SCAN+rVV10, from the Berry phases and stresses of strained cells, the Born charges and the vibrations at Γ, at 0 K, with the response to a field in r²SCAN", "program": "dft", "known_error": "In our tests of r²SCAN on three crystals like wurtzite, d₃₃ was 2 to 20% from the measured one, and a soft crystal's coefficients, or those whose electrons' and atoms' parts largely cancel, can be much further off."}, "notes": ["The coefficients are the independent ones of one domain, in Voigt's notation, with x along a and y in the plane of a and b. e is for a held strain, and d for a free crystal.", "The remaining notes are on the crystal's structure and ground state.", "The ground state's two gaps alone don't show whether spin–orbit coupling has inverted the bands.", "r²SCAN+rVV10 puts Cu's and Ag's filled d levels too high, so such a compound's gap is typically 0.6 to 1.1 eV too narrow, and can close."], "caution": "Some of these results are doubtful; see the notes after them.", "values": {"largest_longitudinal_e_C_per_m2": 0.2, "largest_longitudinal_d_pC_per_N": 7.5, "largest_shear_d_pC_per_N": 15.9, "size_of_hydrostatic_d_pC_per_N": 3.6, "largest_longitudinal_g_mV_m_per_N": 70.4, "largest_thickness_coupling_k2_percent": 0.7, "largest_shear_thickness_coupling_k2_percent": 2.7, "largest_clamped_film_e31f_C_per_m2": 0.35, "largest_harvesting_figure_GPa": 1.0, "e_C_per_m2": {"e15": -0.17, "e24": -0.1, "e31": -0.25, "e32": -0.27, "e33": 0.15}, "d_pC_per_N": {"d15": -15.9, "d24": -10.9, "d31": -6.6, "d32": -4.1, "d33": 7.0}, "elastic_constants_GPa": {"C11": 49.7, "C12": 43.0, "C13": 36.2, "C22": 70.6, "C23": 42.2, "C33": 80.1, "C44": 9.6, "C55": 10.9, "C66": 10.1}}, "structure": {"cell": {"a": 12.493, "b": 7.324, "c": 6.826}, "sites": [["Ag", "8b", 0.1465, 0.1598, 0], ["Sn", "4a", 0, 0.3315, 0.4779], ["Se", "8b", 0.1699, 0.178, 0.3801], ["S", "4a", 0, 0.3517, 0.8466]], "relaxed_in": "r²SCAN+rVV10", "starting_structure": "a calculated one from the Alexandria database"}, "ground_state": {"method": "r²SCAN+rVV10", "program": "dft", "energy_above_hull_meV_per_atom": 39, "magnetic_order": "none"}, "notes_on_the_results": {"notes": ["The longitudinal e is largest in size along (x, y, z) = (0.86, 0.00, 0.52), at −0.20 C/m². Of that, +0.19 comes from the electrons with the atoms held, and −0.39 from the atoms' shifts.", "A plate's most nearly longitudinal thickness vibration has a coupling k² of up to 0.7%, with the plate's normal along (x, y, z) = (0.89, 0.00, 0.45). Along it, the static permittivity with the cell held is 11.7, and the stiffness against stretching is 54 GPa. A shear thickness vibration's k² is up to 2.7%, with the normal along a. Its motion is along (x, y, z) = (0.00, 0.00, 1.00), with an e of 0.17 C/m² in size and a stiffness at zero field of 10.9 GPa. The static permittivity along that normal is 11.1.", "In a film that its substrate holds in the plane, the transverse coefficient e₃₁,f, which is the charge on its faces for a stretch in the plane, is up to 0.35 C/m² in size, with the film's normal along c. With that normal, e₃₁,f is −0.35 C/m² for a stretch along (x, y, z) = (0.00, 1.00, 0.00), against −0.32 for one across that. Of the −0.35, +0.79 comes from the electrons with the atoms held, and −1.14 from the atoms' shifts, to which the vibration at 146 cm⁻¹ (67% Se and 29% Ag, by kinetic energy) gives −0.62. The harvesting figure e₃₁,f²/ε is up to 1.0 GPa, with the normal along c, where the film's relative permittivity is 13.9.", "In size, the largest longitudinal d is 7.5 pC/N, along (x, y, z) = (0.86, 0.00, 0.50). The largest voltage coefficient g of a plate with electrodes on its faces, which is d over the free crystal's permittivity, both along its normal, is 70.4 mV m/N, along (x, y, z) = (0.87, 0.00, 0.48). The largest shear coefficient of any cut is 15.9 pC/N in size, with the field along a, and the shear in a plane that contains the field. The hydrostatic coefficient, which is the polarisation that an equal pressure on all sides gives, is 3.6 pC/N in size. For a field along the polar axis, in whichever sense gives the larger result, the least of the three principal strain coefficients is −6.6 pC/N.", "Spin–orbit coupling may invert the bands, and these values, which leave it out, could then be far off."]}, "run_times": {"this_property": ["r²SCAN+rVV10 finite-difference Γ-point phonons with their ground state (12 atoms, 120 k-points): 3.8 min on 16 vCPUs (AMD EPYC).", "r²SCAN DFPT permittivity and Born charges with their ground state (12 atoms, 120 k-points, further k-points of its own for the field's response): 4.3 min on 16 vCPUs (Intel Xeon).", "r²SCAN+rVV10 single point with Berry-phase polarisation, 7 runs (12 atoms, 7×7×7 k-mesh): 64 s to 2.0 min each on 16 vCPUs (AMD EPYC), summing to 11 min.", "Together these used 5.2 vCPU-hours."]}}